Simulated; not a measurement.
{"material": "amorphous Al₇₀Si₃₀ oxynitride with 39% N", "nominal_atomic_percent": {"Al": 29.4, "N": 22.62, "O": 35.38, "Si": 12.6}, "how_its_cells_were_made": "The learned potential PET-MAD-S 1.6 cooled 6 melts of about 100 atoms (starting temperature 3800 to 4200 K) at 83 to 91 K/ps, with its pressure corrected to DFT's, to 45% of their starting temperature, and then to 300 K in a few ps. VASP, in r²SCAN+rVV10 without spin, then relaxed each glass's atoms and volume at 0 K. Springs kept the hot anions from pairing. So fast a quench leaves more disorder than a real glass has, and the composition may really crystallise or unmix.", "cell": "Number 4 of 6. One cell's values scatter about the glass's.", "atoms_in_the_cell": {"Al": 30, "N": 22, "O": 36, "Si": 12}, "structure": {"method": "A learned potential's quench, last relaxed in r²SCAN+rVV10 by our DFT code.", "cubic_cell_side_angstrom": 10.306, "positions_angstrom": {"Al": [[1.02, 0.93, 6.96], [1.27, 6.17, 1.81], [3.54, 2.4, 7.86], [5.28, 6.8, 6.78], [4.82, 9.46, 0.92], [8.67, 7.51, 10.06], [3.82, 0.36, 3.62], [9.9, 7.52, 7.15], [0.19, 5.31, 4.64], [1.49, 4.3, 6.98], [5.93, 3.72, 1.1], [3.29, 5.65, 4.47], [0.99, 8.27, 10.25], [2.26, 8.19, 7.29], [2.83, 2.87, 5.01], [0.05, 5.3, 9.03], [6.88, 1.08, 2.51], [6.01, 8.96, 8.61], [5.74, 1.53, 5.44], [7.97, 3.33, 3.87], [3.06, 3.99, 2.36], [9.17, 3.02, 7.67], [8.66, 5.65, 2.32], [0.78, 9.18, 4.63], [9.47, 0.31, 0.99], [3.48, 5.64, 8.76], [0.6, 3.16, 2.69], [5.79, 3.66, 8.14], [5.79, 4.67, 4.56], [7.56, 5.57, 7.83]], "N": [[2.29, 9.58, 3.71], [8.36, 1.61, 0.23], [5.78, 0.78, 0.85], [5.94, 8.48, 6.86], [8.72, 8.91, 7.06], [3.09, 5.89, 2.68], [7.53, 8.12, 4.46], [2.39, 10.03, 7.5], [1.86, 4.95, 5.31], [2.03, 2.52, 6.76], [4.38, 9.12, 9.45], [2.3, 7.89, 1.27], [7.31, 0.43, 5.75], [7.07, 0.19, 8.7], [8.08, 7.33, 1.7], [8.97, 6.45, 8.55], [3.43, 1.47, 9.46], [4.23, 3.13, 1.35], [0.76, 9.8, 0.97], [3.48, 0.24, 1.7], [5.13, 7.83, 1.71], [7.5, 5.28, 3.78]], "O": [[1.75, 5.21, 8.52], [6.2, 2.9, 9.76], [9.18, 9.22, 9.73], [3.55, 6.95, 7.47], [5.63, 0.57, 3.65], [6.81, 7.74, 9.85], [2.1, 2.69, 3.41], [1.04, 8.02, 5.99], [10.29, 2.07, 1.51], [8.87, 4.32, 1.25], [3.9, 1.44, 5.04], [9.05, 2.49, 6.01], [9.41, 6.41, 5.56], [9.79, 1.03, 8.04], [0.05, 0.37, 5.45], [10.28, 6.14, 3.04], [8.45, 1.57, 3.71], [6.9, 2.92, 2.37], [9.89, 3.53, 9.41], [9.88, 8.78, 3.46], [6.52, 3.14, 5.0], [4.12, 4.0, 4.17], [3.99, 4.03, 8.28], [7.58, 3.81, 7.85], [0.16, 6.61, 0.32], [1.39, 4.36, 1.62], [5.2, 2.24, 7.13], [10.1, 4.47, 7.22], [3.76, 6.04, 0.09], [9.78, 3.82, 3.88], [4.82, 6.09, 5.2], [5.79, 5.6, 8.16], [8.04, 9.95, 2.11], [7.04, 6.06, 6.21], [6.33, 5.43, 1.01], [0.99, 7.9, 8.5]], "Si": [[7.3, 9.07, 6.02], [9.3, 2.96, 0.51], [8.78, 1.1, 5.27], [8.69, 10.06, 8.32], [2.06, 9.51, 2.0], [6.45, 7.04, 1.04], [8.37, 8.57, 2.99], [3.35, 10.24, 8.83], [7.88, 6.51, 4.92], [4.12, 1.58, 0.75], [3.7, 6.91, 1.44], [6.84, 1.32, 9.91]]}}, "density": {"method": "The volume that VASP's r²SCAN+rVV10 gave after the learned potential's quench.", "known_error": "It was 4% from the measured density (root mean square) in 45 oxide glasses and dense films.", "g_per_cm3": 3.08}, "thermal_conductivity": {"method": "Calculated by the harmonic theory of Allen and Feldman, in r²SCAN+rVV10 without spin, by our plane-wave PAW DFT code. That relaxed the cell's atoms again at its volume, to 0.003 eV/Å, and found its force constants by perturbation theory, at 500 eV and Γ. They were interpolated to 4×4×4 wavevectors, with the long-ranged forces of the Born charges. A mode's diffusivity sums its couplings to the others by the heat flux, and we gave that sum's delta function a Gaussian's standard deviation of 1.6 meV, which is four spacings of the lower half of the modes. The modes have Bose–Einstein statistics, and the structure is frozen at every temperature. Anharmonicity, the long free paths of sound waves, any electrons' heat and a film's interfaces are left out.", "known_error": "It usually reads low, and it failed its check on films. For about 55 bulk oxide glasses at room temperature, it gave a median 0.8 of the measured value, and 0.65 to 1.1 for eight in ten. About a quarter of those were measured as diffusivities, which we multiplied by our own heat capacities. For 19 oxide and nitride films the median was 0.8 too, but that range was 0.5 to 1.6, and it predicted the changes between one laboratory's films no better than assuming none. In–Zn and In–Ga–Zn oxides read 0.45 to 0.75, and no oxide of Hf or Zr could be checked. Other temperatures are nearly unchecked, and the cold values can be much lower still, as Si₃N₄'s was at 100 K.", "at_300_k_w_per_m_k": 1.45, "along_x_y_and_z_at_300_k_w_per_m_k": [1.53, 1.48, 1.33], "by_temperature_w_per_m_k": {"100 K": 0.532, "150 K": 0.863, "200 K": 1.12, "250 K": 1.31, "300 K": 1.45, "400 K": 1.63, "500 K": 1.73, "600 K": 1.8}}, "dielectric_response": {"method": "Perturbation theory in r²SCAN+rVV10 by our DFT code, on a shifted 2×2×2 mesh, with the ions' part from the harmonic modes at Γ. One soft mode can dominate that part in a cell.", "known_error": "These weren't themselves checked against measurements. In 356 oxide cells both constants were a median 2% above those of a method in VASP, whose static constant erred by about 25% against measured oxides. That one was 1.6 to 1.8 times too high for five of nine films with much La or Zr, and only 0.4 to 0.6 of the four highest measured constants, those of Nb₂O₅, SrTa₂O₆, LaLuO₃ and a bismuth borate.", "electronic_dielectric_constant": 3.32, "static_dielectric_constant": 9.23, "mean_born_charges_e": {"Al": 2.79, "N": -2.25, "O": -1.97, "Si": 3.04}}, "run_times": ["r²SCAN+rVV10 relaxation, perturbation theory with a field and Allen–Feldman sums in our DFT code (100 atoms): 358 s on 16 vCPUs (AMD EPYC)."]}